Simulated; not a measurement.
{"formula": "Pt2RhO6", "space_group": "C2/m", "property": "orbital make-up of the electronic states", "method": {"name": "r²SCAN+rVV10, with Löwdin's projections of the states", "program": "our DFT code", "known_error": "In our tests on 61 crystals, our DFT code and VASP agreed within 0.05 eV on a centre and 1 point on a share nine times in ten, but another choice of orbitals often changes a share by 10 to 60% of itself, and typically moves a centre by 0.1 eV, or by 0.3 for an early metal's d and 0.7 for a metal's p."}, "notes": ["Our DFT code projects the states on free atoms' orbitals, made orthogonal by Löwdin's method, and our own script averages over energy, so counts and shares are approximate.", "A shell's centre is the mean energy of the middle 80% of its filled states, over all its element's atoms, and its marks are the means around their 10% and 90% points. Its count includes its share of the bonds, so a formally empty shell has one too.", "What a shell has below the lowest energy that is counted, as in the 2s bands of N, O and F, is left out, so its count can be short.", "Energies are from the valence-band top, and states are counted down to −12 eV. A shell may have gaps between its marks, so its centre is a mean and needn't be a level. Weight in a distant band can pull a mark far out, and the centre too.", "The shares of the highest filled and the lowest empty state are means over any states that are degenerate with them. Those within 0.3 eV can differ, since a flatter band nearby can outweigh that state.", "The rest of the states lies in shells that aren't named, such as most elements' outer s, or in no orbital, as between the atoms. Most metals' empty p shells aren't projected on, so their neighbours' counts and shares take in part of that weight.", "These states are calculated without spin–orbit coupling, which would split Pt 5d.", "The remaining notes are on the crystal's structure and ground state.", "Without a U, the gap in r²SCAN+rVV10 of a compound with moments on an open d shell can be several times too narrow.", "The magnetic orders were compared without spin–orbit coupling, which is strong on Rh, and can change which is lowest.", "r²SCAN+rVV10 can choose the wrong magnetic order, or give one to a crystal that really has none."], "structure": {"cell": {"a": 12.315, "b": 3.095, "c": 5.501, "beta": 92.63}, "sites": [["Pt", "4i", 0.3335, 0, 0.6685], ["Rh", "2a", 0, 0, 0], ["O", "4i", 0.1604, 0, 0.0968], ["O", "4i", 0.1724, 0, 0.5687], ["O", "4i", 0.4914, 0, 0.7695]], "relaxed_in": "r²SCAN+rVV10", "starting_structure": "a calculated one from the Alexandria database"}, "values": {"filled_shells": {"Pt 5d": {"electrons_per_atom": 7.6, "centre_eV": -3.85, "lower_mark_eV": -7.3, "upper_mark_eV": -0.9}, "Rh 4d": {"electrons_per_atom": 7.0, "centre_eV": -2.83, "lower_mark_eV": -6.7, "upper_mark_eV": -0.4}, "O 2p": {"electrons_per_atom": 4.8, "centre_eV": -4.18, "lower_mark_eV": -7.1, "upper_mark_eV": -1.0}}, "shares_within_0.3_eV_of_the_valence_band_top_percent": {"O 2p": 45, "Rh 4d": 29, "Pt 5d": 23, "the rest": 3}, "shares_within_0.3_eV_of_the_conduction_band_bottom_percent": {"Rh 4d": 46, "O 2p": 37, "Pt 5d": 12, "the rest": 5}, "shares_of_the_highest_filled_state_percent": {"O 2p": 50, "Pt 5d": 44, "the rest": 5}, "shares_of_the_lowest_empty_state_percent": {"Rh 4d": 50, "O 2p": 30, "Pt 5d": 9, "the rest": 11}}, "ground_state": {"method": "r²SCAN+rVV10", "program": "our DFT code", "energy_above_hull_meV_per_atom": 129, "magnetic_order": "antiferromagnetic"}, "run_times": {"this_property": ["Our DFT code, r²SCAN+rVV10 single point with density of states (18 atoms, 150 k-points, 810-point k-mesh for the density of states, spin-polarised): 93 s on 16 vCPUs (AMD EPYC)."]}}